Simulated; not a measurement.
{"formula": "CeCoIn5", "space_group": "P4/mmm", "property": "plasma frequency and Fermi velocity", "method": {"name": "r²SCAN", "program": "The DFT code and BoltzTraP2 26.3.1", "known_error": "In our tests on 28 metals, its plasma frequencies missed the measured ones by 13% in the median and were mostly too high, most of all in the magnets Fe and FeSn, at 1.7 and 2.6 times the measured."}, "notes": ["BoltzTraP2 interpolated the bands from 420 irreducible k-points. The sums over the Fermi surface are at 300 K, without spin–orbit coupling. The plasma frequency is Drude's, unscreened. All electrons are taken to have one mean free path λ, which isn't calculated. Correlations that make electrons heavier are left out.", "These are the figures of the magnetic order that is given, and can change much with that order.", "Where Ce's 4f states lie at the Fermi level, their correlation can make the real velocity and plasma frequency far lower.", "The remaining notes are on the crystal's structure and ground state.", "r²SCAN leaves the 4f electron of trivalent Ce at the Fermi level, which can make an insulator a metal. A partly filled 4f shell has several states in r²SCAN, and a calculation can end in one that is up to 0.1 eV per atom above the lowest.", "r²SCAN can give a metal moments that are too large, or that the real one lacks, and can choose the wrong order."], "values": {"plasma_frequency_eV": 2.98, "rms_fermi_velocity_1e5_m_per_s": 4.07, "resistivity_times_mean_free_path_1e-16_ohm_m2": 24.6, "lowest_plasma_frequency_eV": 2.74, "highest_plasma_frequency_eV": 3.09, "resistivity_times_mean_free_path_along_best_axis_1e-16_ohm_m2": 23.6, "resistivity_times_mean_free_path_along_worst_axis_1e-16_ohm_m2": 26.8}, "structure": {"cell": {"a": 4.635, "c": 7.492}, "sites": [["Ce", "1a", 0, 0, 0], ["Co", "1b", 0, 0, 0.5], ["In", "1c", 0.5, 0.5, 0], ["In", "4i", 0, 0.5, 0.3089]], "relaxed_in": "r²SCAN", "starting_structure": "a measured one from the Crystallography Open Database"}, "ground_state": {"method": "r²SCAN", "program": "dft", "energy_above_hull_meV_per_atom": 0, "magnetic_order": "antiferromagnetic"}, "notes_on_the_results": {"notes": ["The plasma frequency is 3.09 eV in the ab plane and 2.74 along c, with a root mean square of 2.98. On their own k-mesh, these sums have 0.47 states per eV and atom at the Fermi level.", "The resistivity times λ is 23.6 × 10⁻¹⁶ Ω m² in the ab plane and 26.8 along c, with a harmonic mean of 24.6."]}, "run_times": {"this_property": ["r²SCAN single point with band energies, 7 runs (14 atoms, 288 k-points, spin-polarised): from 53 s (bands at 36 k-points) to 3.5 min (bands at 180 k-points) on 16 vCPUs, summing to 12 min.", "BoltzTraP2, band interpolation and Boltzmann transport, 4 runs (14 atoms): from 3 s (16 bands, 36 irreducible k-points) to 5 s (18 bands, 180 irreducible k-points) on 4 vCPUs (AMD EPYC), summing to 16 s.", "Together these used 3.2 vCPU-hours."]}}